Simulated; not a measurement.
{"formula": "Ba2NiZrS5", "space_group": "Cmc2_1", "property": "electric field gradients and quadrupole couplings", "method": {"name": "r²SCAN+rVV10", "program": "our DFT code", "known_error": "In our tests on 74 crystals, none a known magnet or with a U, 83 quadrupole couplings lay typically 10% from the measured ones, but small ones can be far off, and in four salts with nearly degenerate d orbitals Fe's Mössbauer splittings were mostly 1.6 to 3 times too large."}, "notes": ["The gradients are for atoms at rest. Vzz is the tensor's principal value of largest size. A coupling is the size of eQVzz/h, for the isotope's tabulated quadrupole moment Q (Stone, IAEA, INDC(NDS)-0833, 2021). A site's number counts its element's sites in the structure's order.", "The gradient at Ni is less sure than the known error says. In our repeats of gradients over 0.3 × 10²¹ V/m² that passed our other checks, our DFT code's and VASP's sizes differed by over a quarter at 17 of 48 sites of Ni and 12 of 44 of Ir, against 4% of all others.", "The gradients are those of the magnetic state, whose order, uneven filling of the orbitals or slight distortion can give a site a gradient or an asymmetry that the structure's symmetry forbids. Where it makes a site's atoms differ, the largest is given. An NQR line leaves out the hyperfine field of that order, which would split it.", "The remaining notes are on the crystal's structure and ground state.", "r²SCAN's large moments can open a gap in a chalcogenide or pnictide of Fe, Co or Ni that is really a metal, as FeSe is, though a real gap may also be over twice as wide.", "r²SCAN+rVV10 can choose the wrong magnetic order, or give one to a crystal that really has none."], "caution": "Some of these results are doubtful; see the notes after them.", "values": {"sites": {"Ba1": {"Vzz_1e21_V_per_m2": 6.67, "asymmetry": 0.11, "isotope": "137Ba", "quadrupole_coupling_size_MHz": 38.1, "highest_NQR_line_MHz": 19.1}, "Ba2": {"Vzz_1e21_V_per_m2": -9.33, "asymmetry": 0.84, "isotope": "137Ba", "quadrupole_coupling_size_MHz": 53.2, "highest_NQR_line_MHz": 29.6}, "Ni": {"Vzz_1e21_V_per_m2": 6.85, "asymmetry": 0.3, "isotope": "61Ni", "quadrupole_coupling_size_MHz": 26.8, "highest_NQR_line_MHz": 13.6}, "Zr": {"Vzz_1e21_V_per_m2": -9.31, "asymmetry": 0.53, "isotope": "91Zr", "quadrupole_coupling_size_MHz": 39.6, "highest_NQR_line_MHz": 11.3}, "S1": {"Vzz_1e21_V_per_m2": -3.32, "asymmetry": 0.15, "Vzz_axis": "at 88° to its shortest bond (to Ni)", "isotope": "33S", "quadrupole_coupling_size_MHz": 5.57, "highest_NQR_line_MHz": 2.79}, "S2": {"Vzz_1e21_V_per_m2": -4.02, "asymmetry": 0.81, "Vzz_axis": "at 88° to its shortest bond (to Zr)", "isotope": "33S", "quadrupole_coupling_size_MHz": 6.74, "highest_NQR_line_MHz": 3.72}, "S3": {"Vzz_1e21_V_per_m2": -3.22, "asymmetry": 0.78, "Vzz_axis": "at 87° to its shortest bond (to Ni)", "isotope": "33S", "quadrupole_coupling_size_MHz": 5.4, "highest_NQR_line_MHz": 2.96}, "S4": {"Vzz_1e21_V_per_m2": 1.28, "asymmetry": 0.98, "isotope": "33S", "quadrupole_coupling_size_MHz": 2.16, "highest_NQR_line_MHz": 1.24}, "S5": {"Vzz_1e21_V_per_m2": 8.66, "asymmetry": 0.43, "Vzz_axis": "towards a neighbouring Ni", "isotope": "33S", "quadrupole_coupling_size_MHz": 14.5, "highest_NQR_line_MHz": 7.49}}}, "structure": {"cell": {"a": 4.028, "b": 17.356, "c": 12.574}, "sites": [["Ba", "4a", 0, 0.1223, 0], ["Ba", "4a", 0, 0.1184, 0.364], ["Ni", "4a", 0, 0.4375, 0.1098], ["Zr", "4a", 0, 0.1964, 0.6922], ["S", "4a", 0, 0.0466, 0.6879], ["S", "4a", 0, 0.3019, 0.3254], ["S", "4a", 0, 0.3101, 0.053], ["S", "4a", 0, 0.3392, 0.6825], ["S", "4a", 0, 0.4972, 0.9505]], "relaxed_in": "r²SCAN+rVV10", "starting_structure": "a calculated one from the Alexandria database"}, "ground_state": {"method": "r²SCAN+rVV10", "program": "our DFT code", "energy_above_hull_meV_per_atom": 55, "magnetic_order": "antiferromagnetic"}, "notes_on_the_results": {"notes": ["By Löwdin's projections, S1's p orbital along the axis of Vzz holds 1.64 electrons, and the two across it 1.59 each on average; S2's p orbital along the axis of Vzz holds 1.64 electrons, and the two across it 1.56 each on average; S5's p orbital along the axis of Vzz holds 1.50 electrons, and the two across it 1.64 each on average. These counts move charge from anions to cations, so they compare only between sites with like neighbours, and to about 0.03 electron. In our tests an imbalance of under 0.2 electron followed the gradient poorly.", "Where the asymmetry is near 1, Vzz's sign and axis say little."]}, "run_times": {"this_property": ["Our DFT code, r²SCAN+rVV10 single point with electric field gradients (36 atoms, 48 k-points, spin-polarised): 1.7 min on 16 vCPUs (AMD EPYC).", "Our DFT code, r²SCAN+rVV10 single point (36 atoms, 48 k-points, spin-polarised): 2.2 min on 16 vCPUs (AMD EPYC).", "Together these used 63 vCPU-minutes."]}}